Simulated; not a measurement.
{"formula": "LaSeF", "space_group": "P-6m2", "property": "lattice thermal conductivity", "of": {"temperature_K": 600}, "method": {"name": "the phonons' Boltzmann equation with three-phonon, four-phonon and isotope scattering, and wave-like tunnelling between branches, on forces from r²SCAN", "program": "The DFT code, phono3py 4.13 and FourPhonon 1.3, with our own scripts for the force constants", "known_error": "In our test of r²SCAN near 300 K on 44 crystals that are bonded in three dimensions, it lay typically 13% above single crystals' measured values and 50% above polycrystals', and one in ten was off by a factor of 2."}, "notes": ["The crystal is taken as perfectly ordered, and any mixing of its elements on one kind of site, as in a solid solution, would usually lower the conductivity, and greatly if their masses differ widely.", "The conductivity is a mean over directions, for the perfect lattice as it is at 0 K, whether or not that survives to this temperature.", "The force constants were fitted to the forces in 96 randomly displaced supercells, with Born charges found by perturbation theory with r²SCAN.", "The strongest bonds set the cubic forces' share, which says little of a loosely held atom.", "The carriers' medians are weighted by the heat that each mode carries, and that of the free path needn't be the product of the other two. These medians follow whichever modes still carry the heat, so more scattering can raise them.", "Branches are counted from the lowest at each wavevector.", "The phonons' mesh has 4,913 wavevectors, and a listed mode's share of the heat is that of all its equivalent wavevectors together. The modes nearest Γ also stand for the longer waves that the mesh misses, so their shares, and those of the lowest frequencies, depend on the mesh. The four-phonon rates are sampled at random, so the lifetime and share of a mode that is scattered mostly that way can be far off.", "Tunnelling between branches is in the conductivity, and is left out of the shares of the heat and of the medians.", "Wavevectors q are in the reciprocal axes of the conventional cell.", "The remaining notes are on the crystal's structure and ground state.", "The gap in r²SCAN is typically 20 to 30% too narrow, by our tests."], "caution": "The crystal's structure or ground state is in some doubt; see the notes after the results.", "values": {"conductivity_W_per_m_K": 3.3, "conductivity_by_axis_W_per_m_K": {"a": 3.4, "b": 3.4, "c": 3.1}, "isotopically_pure_conductivity_W_per_m_K": 3.3, "conductivity_in_100_nm_grains_W_per_m_K": 2.7, "conductivity_by_axis_within_one_100_nm_grain_W_per_m_K": {"a": 2.8, "b": 2.8, "c": 2.6}, "frequency_below_which_heat_is_carried_in_100_nm_grains_cm-1": {"50%": 82, "90%": 131}, "percent_of_heat_by_the_lowest_three_branches_in_100_nm_grains": 86, "lattice_thermal_diffusivity_mm2_per_s": 1.7, "isochoric_heat_capacity_MJ_per_m3_K": 1.9, "heat_carriers": {"median_free_path_nm": 12, "median_speed_km_per_s": 2.5, "median_lifetime_ps": 4.4, "percent_of_heat_capacity_that_carries_half_the_heat": 3.4}, "frequency_below_which_heat_is_carried_cm-1": {"50%": 76, "90%": 125}, "percent_of_heat_by_frequency_cm-1": {"0 to 20": 4, "20 to 40": 15, "40 to 60": 14, "60 to 80": 22, "80 to 100": 20, "100 to 120": 14, "120 to 140": 5, "140 to 160": 2, "over 160": 4}, "percent_of_heat_by_branch": {"1": 18, "2": 39, "3": 32, "4": 2, "5": 3, "6": 4, "7 to 9": 2}, "modes_that_carry_the_most_heat": [{"branch": 3, "at": "q = (1/17, 0, 0)", "equivalent_wavevectors": 6, "frequency_cm-1": 29, "speed_km_per_s": 5.2, "lifetime_ps": 30, "percent_of_heat": 3.7}, {"branch": 2, "at": "q = (1/17, 0, 1/17)", "equivalent_wavevectors": 12, "frequency_cm-1": 22, "speed_km_per_s": 3.1, "lifetime_ps": 33, "percent_of_heat": 2.5}, {"branch": 3, "at": "q = (1/17, 0, 1/17)", "equivalent_wavevectors": 12, "frequency_cm-1": 34, "speed_km_per_s": 4.7, "lifetime_ps": 12, "percent_of_heat": 2.0}, {"branch": 2, "at": "q = (1/17, 0, 0)", "equivalent_wavevectors": 6, "frequency_cm-1": 14, "speed_km_per_s": 2.6, "lifetime_ps": 63, "percent_of_heat": 1.9}, {"branch": 3, "at": "q = (2/17, 1/17, 1/17)", "equivalent_wavevectors": 24, "frequency_cm-1": 74, "speed_km_per_s": 4.4, "lifetime_ps": 6.5, "percent_of_heat": 1.4}, {"branch": 3, "at": "q = (0, 0, 1/17)", "equivalent_wavevectors": 2, "frequency_cm-1": 22, "speed_km_per_s": 4.8, "lifetime_ps": 35, "percent_of_heat": 1.1}, {"branch": 1, "at": "q = (1/17, 0, 1/17)", "equivalent_wavevectors": 12, "frequency_cm-1": 18, "speed_km_per_s": 2.5, "lifetime_ps": 22, "percent_of_heat": 1.0}, {"branch": 3, "at": "q = (1/17, 1/17, 1/17)", "equivalent_wavevectors": 12, "frequency_cm-1": 51, "speed_km_per_s": 4.7, "lifetime_ps": 6.4, "percent_of_heat": 0.9}], "heat_capacity_weighted_anharmonic_linewidth_percent_of_frequency": 3.0, "that_linewidth_without_four_phonon_scattering_percent": 1.9, "cubic_forces_at_classical_thermal_displacements_percent_of_harmonic": 21, "four_phonon_percent_of_heat_carrying_phonons_scattering": 19, "tunnelling_percent_of_conductivity": 3}, "structure": {"cell": {"a": 4.199, "c": 4.206}, "sites": [["La", "1a", 0, 0, 0], ["Se", "1d", "1/3", "2/3", 0.5], ["F", "1e", "2/3", "1/3", 0]], "relaxed_in": "r²SCAN", "starting_structure": "a calculated one from the Alexandria database"}, "ground_state": {"method": "r²SCAN", "program": "dft", "energy_above_hull_meV_per_atom": 16, "magnetic_order": "none"}, "notes_on_the_results": {"notes": ["The conductivity would be 30% higher without four-phonon scattering, and 2% lower in the relaxation-time approximation.", "Our own correction for the longest sound waves, which phono3py's mesh samples poorly, gives 5% of the conductivity.", "The grains' walls are taken to scatter every phonon. The conductivity in grains includes 0.10 W/(m K) of tunnelling, which was calculated again with the walls' scattering added to the modes' widths. The values by axis within one grain include tunnelling.", "By the fitted force constants, the lowest optical mode at Γ is 120 cm⁻¹, moving the atoms mostly along c, with 49% of its kinetic energy on Se and 41% on La; and the lowest mode of the waves that double the cell, at A, is 68 cm⁻¹, moving the atoms mostly perpendicular to c, with 93% of its kinetic energy on La. A mode can be low because its atoms are heavy, so these shares needn't show which atom is held most loosely.", "A separate calculation of its harmonic spectrum, by frozen waves, found no imaginary mode at its own wavevectors.", "The remaining notes are on the crystal's structure and ground state.", "The crystal lies 16 meV per atom above another structure of this formula, one from the Materials Project in space group P6_3/mmc."]}, "run_times": {"this_property": ["Drawing of randomly displaced supercells: 1 s on 4 vCPUs (AMD EPYC).", "r²SCAN single point, 96 runs: from 6 s (18 atoms, 12 k-points) to 40 s (27 atoms, 16 k-points) on 4 vCPUs, summing to 23 min.", "r²SCAN single point, 4 runs (30 atoms): from 10 s (18 k-points) to 23 s (36 k-points) on 16 vCPUs (Intel Xeon), summing to 65 s.", "r²SCAN DFPT permittivity and Born charges with their ground state (3 atoms, 7×7×7 k-mesh, further k-points of its own for the field's response): 20 s on 4 vCPUs (Intel Xeon).", "phono3py and FourPhonon, phonon Boltzmann transport with three-phonon scattering and randomly sampled four-phonon processes, after a fit of force constants to given forces (3 atoms, 4,913 three-phonon q-points): 2.9 min on 16 vCPUs (AMD EPYC).", "Together these used 2.6 vCPU-hours."]}}